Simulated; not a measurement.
{"material": "amorphous Si₇₆Zr₂₄ oxynitride with 25% N", "nominal_atomic_percent": {"N": 16.0, "O": 48.0, "Si": 27.36, "Zr": 8.64}, "how_its_cells_were_made": "The learned potential PET-MAD-S 1.6 cooled 6 melts of about 100 atoms (starting temperature 3900 to 4200 K) at 86 to 93 K/ps, with its pressure corrected to DFT's, to 45% of their starting temperature, and then to 300 K in a few ps. VASP, in r²SCAN+rVV10 without spin, then relaxed each glass's atoms and volume at 0 K. Springs kept the hot anions from pairing. So fast a quench leaves more disorder than a real glass has, and the composition may really crystallise or unmix.", "cell": "Number 4 of 6. One cell's values scatter about the glass's.", "atoms_in_the_cell": {"N": 16, "O": 48, "Si": 27, "Zr": 9}, "structure": {"method": "A learned potential's quench, last relaxed in r²SCAN+rVV10 by our DFT code.", "cubic_cell_side_angstrom": 11.104, "positions_angstrom": {"N": [[7.42, 6.44, 7.88], [1.34, 5.95, 6.86], [10.48, 2.31, 3.91], [10.97, 10.56, 4.34], [4.09, 0.8, 0.93], [5.65, 8.26, 8.7], [10.95, 5.39, 0.96], [2.35, 9.92, 5.64], [6.34, 9.94, 4.76], [2.15, 6.19, 1.91], [8.5, 0.4, 3.02], [2.86, 8.47, 8.27], [8.76, 1.37, 5.47], [2.68, 10.5, 3.1], [10.93, 8.34, 10.78], [8.66, 10.03, 0.56]], "O": [[8.67, 8.46, 9.24], [5.7, 1.16, 3.04], [4.64, 7.24, 1.15], [3.89, 10.18, 9.93], [9.93, 6.69, 7.41], [6.52, 7.1, 2.92], [1.7, 10.77, 8.2], [1.5, 1.58, 2.07], [2.72, 1.43, 9.83], [0.49, 8.65, 7.4], [8.67, 1.48, 8.82], [1.68, 10.77, 0.48], [3.33, 1.6, 7.29], [10.57, 10.61, 9.72], [1.32, 3.91, 3.03], [8.9, 8.99, 4.94], [6.9, 7.4, 5.45], [6.13, 1.29, 6.86], [7.57, 9.45, 7.14], [6.85, 10.08, 9.88], [9.23, 6.01, 9.96], [9.68, 1.43, 0.59], [0.65, 5.78, 9.36], [2.3, 8.19, 0.35], [6.42, 5.24, 1.1], [7.07, 3.52, 10.19], [2.62, 4.15, 8.84], [7.03, 7.85, 0.43], [5.96, 10.04, 1.39], [0.78, 2.06, 8.29], [4.59, 10.35, 7.41], [0.0, 7.69, 5.12], [5.68, 5.36, 4.78], [4.48, 0.62, 5.15], [8.5, 4.14, 5.04], [7.05, 1.11, 0.81], [5.31, 1.28, 9.51], [6.68, 3.78, 7.37], [10.49, 3.73, 9.73], [10.47, 8.35, 2.78], [10.46, 3.53, 6.51], [4.42, 7.8, 4.43], [5.75, 5.84, 9.89], [4.54, 3.78, 10.85], [4.61, 6.07, 7.56], [1.99, 3.84, 0.41], [3.16, 5.97, 10.46], [1.73, 1.45, 4.6]], "Si": [[4.09, 0.7, 10.34], [7.42, 8.97, 5.56], [9.55, 2.9, 5.28], [9.72, 0.75, 4.13], [0.99, 2.36, 3.42], [5.69, 0.59, 1.57], [2.16, 1.25, 8.32], [1.59, 10.91, 4.43], [0.19, 7.19, 6.65], [4.62, 0.75, 6.73], [9.7, 9.42, 10.47], [1.32, 4.74, 1.63], [7.15, 9.09, 8.64], [8.85, 6.8, 8.62], [3.14, 6.88, 0.77], [8.54, 0.53, 1.35], [10.38, 8.92, 4.29], [5.85, 6.58, 8.48], [1.89, 9.45, 7.16], [10.61, 5.25, 10.42], [2.54, 0.36, 1.7], [4.32, 9.29, 8.61], [6.18, 6.83, 1.37], [3.07, 4.29, 10.41], [7.06, 9.48, 0.34], [6.01, 4.53, 10.79], [5.74, 6.9, 4.33]], "Zr": [[7.17, 5.13, 6.1], [1.45, 9.53, 10.14], [4.18, 9.8, 4.43], [6.83, 0.79, 4.65], [0.54, 4.17, 7.93], [10.24, 1.62, 9.84], [2.74, 6.3, 8.23], [6.86, 2.25, 8.63], [0.41, 7.43, 1.41]]}}, "density": {"method": "The volume that VASP's r²SCAN+rVV10 gave after the learned potential's quench.", "known_error": "It was 4% from the measured density (root mean square) in 45 oxide glasses and dense films.", "g_per_cm3": 3.12}, "thermal_conductivity": {"method": "Calculated by the harmonic theory of Allen and Feldman, in r²SCAN+rVV10 without spin, by our plane-wave PAW DFT code. That relaxed the cell's atoms again at its volume, to 0.003 eV/Å, and found its force constants by perturbation theory, at 500 eV and Γ. They were interpolated to 4×4×4 wavevectors, with the long-ranged forces of the Born charges. A mode's diffusivity sums its couplings to the others by the heat flux, and we gave that sum's delta function a Gaussian's standard deviation of 1.5 meV, which is four spacings of the lower half of the modes. The modes have Bose–Einstein statistics, and the structure is frozen at every temperature. Anharmonicity, the long free paths of sound waves, any electrons' heat and a film's interfaces are left out.", "known_error": "It usually reads low, and it failed its check on films. For about 55 bulk oxide glasses at room temperature, it gave a median 0.8 of the measured value, and 0.65 to 1.1 for eight in ten. About a quarter of those were measured as diffusivities, which we multiplied by our own heat capacities. For 19 oxide and nitride films the median was 0.8 too, but that range was 0.5 to 1.6, and it predicted the changes between one laboratory's films no better than assuming none. In–Zn and In–Ga–Zn oxides read 0.45 to 0.75, and no oxide of Hf or Zr could be checked. Other temperatures are nearly unchecked, and the cold values can be much lower still, as Si₃N₄'s was at 100 K.", "at_300_k_w_per_m_k": 0.745, "along_x_y_and_z_at_300_k_w_per_m_k": [0.778, 0.72, 0.738], "by_temperature_w_per_m_k": {"100 K": 0.356, "150 K": 0.501, "200 K": 0.605, "250 K": 0.684, "300 K": 0.745, "400 K": 0.832, "500 K": 0.886, "600 K": 0.922}}, "dielectric_response": {"method": "Perturbation theory in r²SCAN+rVV10 by our DFT code, on a shifted 2×2×2 mesh, with the ions' part from the harmonic modes at Γ. One soft mode can dominate that part in a cell.", "known_error": "These weren't themselves checked against measurements. In 356 oxide cells both constants were a median 2% above those of a method in VASP, whose static constant erred by about 25% against measured oxides. That one was 1.6 to 1.8 times too high for five of nine films with much La or Zr, and only 0.4 to 0.6 of the four highest measured constants, those of Nb₂O₅, SrTa₂O₆, LaLuO₃ and a bismuth borate.", "electronic_dielectric_constant": 3.09, "static_dielectric_constant": 7.18, "mean_born_charges_e": {"N": -2.27, "O": -1.92, "Si": 3.31, "Zr": 4.36}}, "run_times": ["r²SCAN+rVV10 relaxation, perturbation theory with a field and Allen–Feldman sums in our DFT code (100 atoms): 447 s on 16 vCPUs (AMD EPYC)."]}